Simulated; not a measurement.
{"formula": "ZnRh2Se4", "space_group": "Fd-3m", "property": "doping limits", "method": {"name": "r²SCAN supercells of the charged native defects, at one k-point, corrected for their size, and set against HSE06's band edges", "program": "VASP 6.6.1, with our DFT code for the band edges and the permittivity, and pydefect 0.10.1 for the correction", "known_error": "Where two crystals' limits differed by 0.75 eV or more, the one with the lower value had reached the higher measured carrier density in 26 of 26 p-type pairs, mostly against three oxides, and 36 of 47 n-type ones, and in wide gaps the limits can be too hopeful by 0.7 eV or more."}, "notes": ["The limits are from vacancies of Zn, Rh and Se; interstitial Zn, Rh and Se; the antisites Se on Zn, Se on Rh, Zn on Se, Rh on Se, Rh on Zn and Zn on Rh. Net charges are in brackets, with any spin. With its electrons paired, each is taken at its usual charges, or, if it has none, at growing charges of both signs, up to one that is too great for it, and beyond 4 only as far as its ions' full charges lead. Unpaired electrons are tried where one of those states has a level for them. A listed state needn't be the defect's stable one anywhere in the gap, and at a high charge may include carriers that the host traps beside it. The supercell has 56 atoms, and its images lie 10.5 Å apart. There, at one mean-value k-point, away from Γ, VASP relaxed 58 defect structures with PBEsol, and then, with r²SCAN, each defect's best at each charge that it held. A relaxation stops, often at its first step in the second functional, once it is predicted to gain under 4 meV more in the first or 8 meV in the second, and that gain is counted. One that runs out of steps may have up to 50 meV left. The size correction (after Kumagai and Oba) uses a static permittivity of 15.4.", "A limit is the Fermi level at which the first of these native defects costs nothing, and says nothing of whether a dopant dissolves or is shallow."], "structure": {"origin_choice": 2, "cell": {"a": 10.454}, "sites": [["Zn", "8a", 0.125, 0.125, 0.125], ["Rh", "16d", 0.5, 0.5, 0.5], ["Se", "32e", 0.2623, 0.2623, 0.2623]], "relaxed_in": "r²SCAN", "starting_structure": "a calculated one, made by putting other elements into a structure from the Materials Project or the Crystallography Open Database and relaxing it with the learned potential PET-OMat"}, "values": {"host_band_gap_eV": 1.33, "p_type_limit_above_valence_band_eV": 0.08, "n_type_limit_below_conduction_band_eV": 0.09, "growth_for_these_limits": "the best for each doping"}, "ground_state": {"method": "r²SCAN", "program": "our DFT code", "energy_above_hull_meV_per_atom": 5, "magnetic_order": "none"}, "notes_on_the_results": {"notes": ["Aligned by the mean electrostatic potential, HSE06's valence-band top lies 0.40 eV below r²SCAN's, and its conduction-band bottom 0.28 eV above r²SCAN's, whose gap is 0.65 eV with the supercell's settings. The chemical potentials are bounded by the crystal's competing phases, calculated in our DFT code with r²SCAN at 0 K. Any lower form of its own formula is ignored. These energies put the crystal 5 meV per atom above its competing phases of other formulas, which is within the functional's error, so it is taken as level with them, which narrows the chemical potentials' range or fixes them.", "p-type limit: 0.08 eV, counted from the valence-band top into the gap. With the Fermi level there, Rh on Zn (2+, spin 1/2) costs nothing. By HSE06's edges that is too near the edge to tell whether p-type doping is hindered. This is with chemical potentials, counted from the elements at 0 K, of −1.16 eV for Zn, −0.47 eV for Rh and −0.54 eV for Se, in equilibrium with solid Rh₂Se₃ from the Materials Project, solid ZnSe from the Materials Project and solid RhSe₂ from the Materials Project.", "In that growth, with the Fermi level at the valence-band top, the formation energies, in the order in which the donors would pin it, are −0.16 eV for Rh on Zn (2+, spin 1/2), 0.10 eV for Rh on Zn (+), 1.28 eV for interstitial Rh (3+), 1.51 eV for Se on Rh (3+), 1.18 eV for interstitial Zn (2+), 1.19 eV for Se on Zn (2+), 1.38 eV for the Se vacancy (2+), 1.41 eV for interstitial Rh (2+, spin 1/2), 1.43 eV for Se on Rh (2+, spin 1/2), 2.30 eV for Zn on Se (2+), 1.62 eV for the Se vacancy (+, spin 1/2), 1.65 eV for Se on Rh (+), 1.80 eV for interstitial Rh (+), 1.95 eV for Zn on Se (+, spin 1/2), 2.01 eV for interstitial Zn (+, spin 1/2) and 2.29 eV for Rh on Se (+, spin 1). Where a defect costs more at a greater charge, by these energies it never takes that charge with the Fermi level in the gap. Rh on Zn (2+, spin 1/2) has 4 Se at 2.42 Å, where Zn had 4 Se at 2.49 Å.", "n-type limit: 0.09 eV, counted from the conduction-band bottom into the gap. With the Fermi level there, the Zn vacancy (2−) costs nothing. By HSE06's edges that is too near the edge to tell whether n-type doping is hindered. This is with chemical potentials, counted from the elements at 0 K, of −0.95 eV for Zn, −0.15 eV for Rh and −0.76 eV for Se, in equilibrium with solid Rh₂Se₃ from the Materials Project, solid ZnSe from the Materials Project and solid Rh₃Se₄ (structure by analogy). The limit depends on how stable solid Rh₃Se₄ really is, for which only a predicted structure was used.", "In that growth, with the Fermi level at the conduction-band bottom, the formation energies, in the order in which the acceptors would pin it, are −0.18 eV for the Zn vacancy (2−), 0.33 eV for the Zn vacancy (−, spin 1/2), 0.39 eV for Zn on Rh (−), 1.69 eV for the Rh vacancy (3−), 1.56 eV for the Rh vacancy (2−, spin 1/2), 1.66 eV for Rh on Se (−), 4.06 eV for interstitial Se (2−) and 3.74 eV for interstitial Se (−, spin 1/2). Where a defect costs more at a greater charge, by these energies it never takes that charge with the Fermi level in the gap. Around the Zn vacancy (2−), its 4 nearest Se (at first 2.49 Å away) move by under 0.05 Å on average.", "Se on Zn (4+), Se on Zn (+), Se on Zn (3+), Zn on Se (4+), Zn on Se (3+), Rh on Se (3+) and Rh on Se (2+) are left out, since each doesn't hold that charge here, and takes electrons from the valence band or from distant atoms. The Se vacancy (2−), the Se vacancy (−), Se on Rh (−), Zn on Se (2−), Zn on Se (−), Rh on Se (3−) and Rh on Se (2−) are left out, since each doesn't hold that charge here, and gives electrons to the conduction band or to distant atoms. Whether a defect holds a charge was tested only in PBEsol or r²SCAN, so a state that is left out might be held with the Fermi level between r²SCAN's band edge and HSE06's. Both limits lie beyond r²SCAN's own band edges, so such a state could pin the Fermi level sooner. A hole or an electron in a wide orbital that is made of a band's own states is taken to move with that band's edge from r²SCAN to HSE06. The formation energies above include that change, which is 0.81 eV for Zn on Se (2+), 0.55 eV for interstitial Se (2−) and 0.28 eV for interstitial Se (−, spin 1/2).", "The remaining notes are on the crystal's structure and ground state.", "At its size, the gap in r²SCAN is typically 20 to 40% too narrow, by our tests, and can be under half the real one."]}, "run_times": {"this_property": ["Our DFT code, r²SCAN single point (14 atoms, 3×3×3 k-mesh): 6 s on 4 vCPUs (AMD EPYC).", "Our DFT code, HSE06 single point with band energies (14 atoms, 4×4×4 k-mesh, bands at 3 k-points): 89 s on 16 vCPUs (AMD EPYC).", "Our DFT code, r²SCAN single point with band energies (14 atoms, 4×4×4 k-mesh, bands at 4 k-points): 9 s on 4 vCPUs (Intel Xeon).", "Our DFT code, r²SCAN DFPT Γ-point phonons, permittivity and Born charges with their ground state (14 atoms, 5×5×5 k-mesh, further k-points of its own for the field's response): 72 s on 16 vCPUs (AMD EPYC).", "pydefect, finite-size charge corrections, 85 runs: 1 to 4 s each on 4 vCPUs (AMD EPYC), summing to 3.0 min.", "Its runs, timed or not, include those on the perfect crystal, and any on an element, but not those behind its hull of competing phases."]}}